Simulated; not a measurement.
{"formula": "Fe2B2O5", "space_group": "P-1", "property": "relaxed structure and ground state", "method": {"name": "optB88-vdW", "program": "VASP 6.6.1", "in_general": "The crystal is relaxed with density functional theory in VASP, a plane-wave PAW code, using optB88-vdW, a nonlocal van der Waals functional, with spin. DFT starts from a learned potential's guess (PET-MAD or PET-OMat) where that lies near the starting structure, and from the starting structure too where the guess goes far. A few collinear magnetic orders are tried wherever a moment survives, and the relaxation keeps the starting symmetry unless such an order lowers it. All this is at 0 K, for perfectly ordered crystals, without zero-point energy, spin–orbit coupling or a Hubbard U. VASP gives the energies, forces and stresses, and our own optimiser moves the atoms and the cell, with the stress corrected for the finite cutoff.", "caveats": ["This functional's exchange is a GGA's, which makes a magnetic insulator's gap far too narrow, or closes it. In our test rev-vdW-DF2 gave NiCl₂ 1.0 eV, where HSE06 gave 4.2."]}, "notes": ["This functional's exchange is a GGA's, which makes a magnetic insulator's gap far too narrow, or closes it. In our test rev-vdW-DF2 gave NiCl₂ 1.0 eV, where HSE06 gave 4.2."], "structure": {"cell": {"a": 3.126, "b": 6.482, "c": 8.899, "alpha": 102.71, "beta": 88.05, "gamma": 94.62}, "sites": [["Fe", "2i", 0.1992, 0.3677, 0.1151], ["Fe", "2i", 0.2154, 0.7852, 0.6729], ["B", "2i", 0.3234, 0.3086, 0.6328], ["B", "2i", 0.3491, 0.8684, 0.1664], ["O", "2i", 0.2633, 0.0728, 0.1651], ["O", "2i", 0.2481, 0.2722, 0.4809], ["O", "2i", 0.2936, 0.5031, 0.7329], ["O", "2i", 0.2663, 0.6918, 0.0533], ["O", "2i", 0.4494, 0.1411, 0.695]], "relaxed_in": "optB88-vdW", "starting_structure": "a calculated one from the Materials Project", "before_relaxation": {"space_group": "P-1", "cell": {"a": 3.212, "b": 6.18, "c": 9.302, "alpha": 104.31, "beta": 90.26, "gamma": 91.57}, "sites": [["Fe", "2i", 0.241, 0.363, 0.1009], ["Fe", "2i", 0.2489, 0.7955, 0.6412], ["B", "2i", 0.3022, 0.3229, 0.6447], ["B", "2i", 0.3427, 0.8731, 0.1682], ["O", "2i", 0.2337, 0.0867, 0.178], ["O", "2i", 0.2376, 0.2768, 0.4969], ["O", "2i", 0.2536, 0.527, 0.7396], ["O", "2i", 0.2562, 0.6892, 0.0566], ["O", "2i", 0.4327, 0.1441, 0.703]]}}, "values": {"volume_Å3_per_atom": 9.74, "density_g_per_cm3": 4.04, "formation_energy_eV_per_atom": -1.911, "band_gap_eV": 0.22, "least_direct_gap_eV": 0.39, "magnetic_order": "antiferromagnetic", "net_spin_moment_μB_per_formula_unit": 0.0, "largest_atomic_spin_moment_μB": 3.36}, "notes_on_the_results": {"notes": ["Relaxed Fe₂B₂O₅: space group P-1, 18 atoms in the primitive cell, 9.74 Å³ per atom, 4.04 g/cm³", "Neighbours: Fe1 and Fe2 have 6 O at 1.98 to 2.33 Å and 1 Fe at 2.58 Å [FeO₆ octahedron, uneven bonds, angles 61 to 107°]. B1 and B2 have 3 O at 1.35 to 1.42 Å. O1, O3 and O4 have 1 B at 1.36 to 1.38 Å and 3 Fe at 2.05 to 2.28 Å. O2 has 1 B at 1.35 Å and 2 Fe at 1.98 and 2.13 Å. O5 has 2 B at 1.41 and 1.42 Å (134° apart) and 1 Fe at 2.33 Å.", "Formation energy: −1.911 eV per atom, from ferromagnetic bcc Fe (space group Im-3m), α-rhombohedral B (space group R-3m) and O₂ molecules.", "Magnetism: antiferromagnetic, with no net moment. Spins are parallel out to 3.38 Å, and opposed in all of the Fe2–Fe2 pairs at 4.41 Å and in all at 4.69 Å. The spins form alternating (011) layers, 4.6 Å apart. The moments within atomic spheres, whose radii are about 0.4 of each atom's shortest bond and so grow with it, are Fe1 ±3.36, Fe2 ±3.32, O1 ±0.11, O2 ±0.08, O3 ±0.11, O4 ±0.09 μB.", "This is the lowest state found from 35 collinear starts. On the structure relaxed from parallel spins, rougher runs with fewer k-points give the states these energies in meV per Fe, by the share of pairs that are opposed: this order (none of Fe1–Fe2 at 2.58 Å, none of Fe1–Fe1 at 3.28 Å, all of Fe2–Fe2 at 4.41 Å and none at 4.79 Å), −11.7; none of Fe1–Fe2 at 2.58 Å, all of Fe1–Fe1 at 3.28 Å, all of Fe2–Fe2 at 4.41 Å and none at 4.79 Å, −8.5; none of Fe1–Fe2 at 2.58 Å, none of Fe1–Fe1 at 3.28 Å, all of Fe2–Fe2 at 4.41 Å and all at 4.79 Å, −7.6; parallel, 0; all of Fe1–Fe2 at 2.58 Å, none of Fe1–Fe1 at 3.28 Å, none of Fe2–Fe2 at 4.41 Å and none at 4.79 Å, +283. With the full k-points, and relaxed only where that promised a gain, this state lies 11.8 meV per Fe below parallel spins. Relaxing this order promised next to no gain, so its structure is the one to which the parallel start relaxed. The list leaves out further states, from −6.9 up.", "Band gap (optB88-vdW): 0.22 eV, indirect. The least direct gap is 0.39 eV. That is in the zone of the magnetic cell, which is twice as large as the crystal's primitive cell and folds its bands."]}, "run_times": {"this_calculation": ["The learned potential PET-OMat, first guess at the structure, which DFT may not use (18 atoms): 10 s on 4 vCPUs (AMD EPYC).", "VASP, optB88-vdW single point, 45 runs: from 50 s (18 atoms, 60 k-points, light settings) to 63 min (36 atoms, 36 k-points, spin-polarised, light settings) on 32 vCPUs, summing to 8.1 h.", "The learned potential PET-OMat, finite-difference Hessian to precondition DFT's relaxation, 4 runs (18 atoms): 12 to 15 s each on 4 vCPUs (AMD EPYC), summing to 57 s.", "VASP, optB88-vdW relaxation, 4 runs (18 atoms): from 4.1 min (80 k-points, 3 steps) to 82 min (120 k-points, spin-polarised, 15 steps) on 32 vCPUs (AMD EPYC), summing to 2.0 h.", "VASP, optB88-vdW single point with band energies (36 atoms, 60 k-points, bands at 280 k-points, spin-polarised): 2.1 h on 32 vCPUs (AMD EPYC).", "Together these used 391 vCPU-hours."]}}